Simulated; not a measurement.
{"formula": "Ba2SrSeO6", "space_group": "Fm-3m", "property": "point defect", "of": {"defect": "N on O's site"}, "method": {"name": "r²SCAN supercell at one k-point, searched from several starting structures in PBEsol, relaxed in VASP, given its energies by single points in our DFT code, corrected for its size, and set against HSE06's band edges", "program": "VASP 6.6.1 for the supercells' structures, with our DFT code for their energies, our DFT code for the band edges and the permittivity, our DFT code for the search for higher spins, and pydefect 0.10.1 for the correction", "known_error": "Twenty-four acceptors' levels were 0.26 eV from measured ones on average, and mostly too deep; formation energies were 0.5 eV off for Schottky and Frenkel pairs, nearly all in halides, and a like calculation of neutral oxygen vacancies was 0.8 eV off. All those tests but the oxygen vacancies' had VASP's energies for the supercells, and not our DFT code's. For those energies the cells weren't relaxed again in our DFT code, which would usually change the energies only slightly. A capture's relaxation and emission peak are more sensitive to that."}, "notes": ["N₂ and O₂ are taken as no richer than at 1000 K and 1 bar, and all else is at 0 K.", "The remaining notes are on the crystal's structure and ground state.", "The gap in r²SCAN is typically 20 to 30% too narrow, by our tests."], "caution": "Some of these results are doubtful; see the notes after them.", "structure": {"cell": {"a": 8.379}, "sites": [["Ba", "8c", 0.25, 0.25, 0.25], ["Sr", "4a", 0, 0, 0], ["Se", "4b", 0.5, 0.5, 0.5], ["O", "24e", 0.2838, 0, 0]], "relaxed_in": "r²SCAN", "starting_structure": "a calculated one from the Materials Project"}, "values": {"host_band_gap_eV": 4.57, "stable_charges": null, "transition_levels": [{"charges": "+3/+2", "above_valence_band_eV": null, "below_conduction_band_eV": null}, {"charges": "+2/0", "above_valence_band_eV": 1.56, "below_conduction_band_eV": 3.0}, {"charges": "0/-1", "above_valence_band_eV": 2.29, "below_conduction_band_eV": 2.28}], "formation_energy_with_fermi_level_at_valence_band_top_eV": {"+3": null, "+2": 1.41, "+1": 3.16, "0": 4.54, "-1": 6.83}, "formation_energy_with_fermi_level_in_mid_gap_eV": 4.54, "growth_for_these_energies": {"favours_the_defect": "most", "chemical_potentials_from_elements_at_0_K_eV": {"N": -1.03, "O": -1.38}, "in_equilibrium_with": ["N₂ gas at 1000 K and 1 bar", "solid BaO from the Materials Project", "solid SrO from the Materials Project", "solid BaSeO₃ from the Materials Project"]}, "unpaired_electrons": {"+3": null, "+2": 1, "0": 1, "-1": 0}, "capture_of_a_carrier": {"charge_before": -1, "captures": "hole", "zero_phonon_line_eV": 2.29, "relaxation_energy_eV": 0.98, "mean_phonon_energy_meV": 51, "huang_rhys_factor": 19.2, "classical_barrier_to_nonradiative_capture_eV": 0.44, "emission_peak_if_radiative_eV": 1.31, "emission_width_at_300_K_eV": 0.6}}, "ground_state": {"method": "r²SCAN", "program": "our DFT code", "energy_above_hull_meV_per_atom": 0, "magnetic_order": "none"}, "notes_on_the_results": {"notes": ["Charges from +3 to −1 were calculated, in a supercell of 60 atoms whose images lie 10.3 Å apart. There, at one mean-value k-point, away from Γ, VASP relaxed 16 defect structures with PBEsol, and then, with r²SCAN, the best at each charge that the defect held. A relaxation stops, often at its first step in the second functional, once it is predicted to gain under 4 meV more in the first or 8 meV in the second, and that gain is counted. One that runs out of steps may have up to 50 meV left. The size correction (after Kumagai and Oba) uses a static permittivity of 16.8.", "Aligned by the mean electrostatic potential, HSE06's valence-band top lies 0.82 eV below r²SCAN's, and its conduction-band bottom 0.38 eV above r²SCAN's, whose gap is 3.37 eV with the supercell's settings. Unless it is said below, a deep level stays put while those edges move, so its depth changes by that edge's shift.", "The formation energies and levels are from single points in our DFT code with r²SCAN, at the same k-point, on the structures that VASP relaxed: the perfect cell's and the defect's at charges of +3, +2, +1, 0 and −1. The elements' energies are our DFT code's too, as the chemical potentials are. The structures, the spins, the orbitals that decide which states count and the relaxation that follows a capture are VASP's. So are r²SCAN's own gap and band edges above, and the energy by which the perfect crystal traps a carrier, which therefore compares only roughly with the energies here.", "The level (+2/0) takes more than one electron at once (negative U), and there the charge +1 lies 0.19 eV higher.", "At a charge of −1, it has 1 Se at 1.78 Å and 1 Sr at 2.37 Å, where O had 1 Se at 1.81 Å and 1 Sr at 2.38 Å. At a charge of 0, with one unpaired electron and 72% of the atoms' spin on one N, it has 1 Se at 1.83 Å and 1 Sr at 2.46 Å, where O had 1 Se at 1.81 Å and 1 Sr at 2.38 Å. At a charge of +2, with one unpaired electron and 85% of the atoms' spin on one N and one O, it has 1 O at 1.31 Å and 1 Se at 1.88 Å, where O had 1 Se at 1.81 Å and 1 Sr at 2.38 Å (of which 1 Sr is now 2.81 Å away), and lies 0.9 Å off the site, and one O atom has moved 0.9 Å off its site. At a charge of +3, it has 1 O at 1.24 Å and 1 Se at 1.89 Å, where O had 1 Se at 1.81 Å and 1 Sr at 2.38 Å (of which 1 Sr is now 2.91 Å away), and lies 1.0 Å off the site, and one O atom has moved 0.9 Å off its site.", "Where a closed shell's last filled and first empty orbitals lay close in energy and were at least partly localised, our DFT code relaxed it in r²SCAN both without spin and as a triplet. For the charge of +3, where they lay 0.24 eV apart, the triplet was then relaxed in VASP too, and there it lies 0.37 eV higher than the closed shell once the spread carriers have moved with the band edges (0.45 eV lower before). So the spin at +3 is unsure in r²SCAN. No state with opposed spins and no net moment was sought.", "For the charge of +3 the higher spin is passed over only for how its spread carriers are counted. With the true, wider gap the defect might hold them otherwise than in r²SCAN, and that spin might then be the lower. So the energy at a charge of +3 turns on that, and isn't settled. That leaves the list of stable charges and the level (+3/+2) unsettled.", "At a charge of −1 the defect can capture a hole from the valence-band top, which frees 2.29 eV. The atoms then move, by 2.9 amu^½ Å in mass-weighted distance, and give 0.98 eV to phonons, so the emission peaks at 1.31 eV. Of that relaxation, 0.41 eV is the correction for the cell's size, mostly for the ions' polarisation beyond it. The motion and its forces are only those within the cell. By the forces that set off that motion, the phonons' mean energy is 51 meV, and so the Huang–Rhys factor is 19. That makes the band 0.52 eV wide at half its height in the cold, and 0.60 eV at 300 K. The two states' parabolas cross 0.44 eV up, which is the classical barrier to capture without light. Any error in HSE06's gap passes into these energies. Stiff modes rule the phonons' mean energy, so the Huang–Rhys factor is a lower bound. The hole is taken from its band's edge, though by this method it first traps itself in this crystal, by 0.49 eV, which would lower the zero-phonon line by as much. In our tests in GaN, this method's emission peaks were 0.15 to 0.9 eV too low.", "This method gives each carrier all of its band edge's move from r²SCAN to HSE06, or none of it, though a carrier may really take a part. Carriers that several atoms near the defect share are given none, which may leave the calculated state too low at a charge of +3, +2 and +1. So the energy at a charge of +3 turns on that, and isn't settled. That leaves the same results unsettled.", "These numbers aren't settled, and are only for information. The charges that came out stable are +3, +2, 0 and −1. With the Fermi level at the valence-band top, the formation energy came out at 1.34 eV at a charge of +3. Counted from the valence-band top, the runs put the level (+3/+2) at 0.07 eV.", "By this method, the last hole at a charge of +3 is bound hardly more deeply, if at all, than one that traps itself in the perfect crystal, which gains 0.49 eV with its self-interaction avoided. So it may belong or pass to the host, and that charge may not be stable. Only the nearest neighbours are listed, so longer bonds may be left out. HSE06 often makes so wide a gap too narrow, by a few tenths of an eV or, in the widest, by over 2 eV, so levels may lie further from one edge or both than is given, and one just inside the true gap may be missed. The edges' error also passes into the formation energies of charged states, and of those with a shallow or localised carrier."]}, "run_times": {"this_property": ["Our DFT code, r²SCAN single point, 7 runs: from 4 s (10 atoms, 4×4×4 k-mesh) to 71 s (60 atoms, 1 k-point, charged cell) on 4 vCPUs, summing to 5.0 min.", "Our DFT code, HSE06 single point with band energies (10 atoms, 4×4×4 k-mesh, bands at 1 k-point): 20 s on 16 vCPUs (Intel Xeon).", "Our DFT code, r²SCAN single point with band energies (10 atoms, 5×5×5 k-mesh, bands at 4 k-points): 9 s on 4 vCPUs (Intel Xeon).", "Our DFT code, r²SCAN DFPT Γ-point phonons, permittivity and Born charges with their ground state (10 atoms, 4×4×4 k-mesh, further k-points of its own for the field's response): 54 s on 4 vCPUs (Intel Xeon Platinum 8488C).", "pydefect, finite-size charge corrections, 21 runs: 1 to 3 s each on 4 vCPUs (AMD EPYC), summing to 41 s.", "Our DFT code, r²SCAN relaxation of a supercell's atoms, to compare its spins, 2 runs (60 atoms, 1 k-point, 6 steps): 3.7 min and 7.1 min (spin-polarised) on 4 vCPUs (Intel Xeon).", "Its runs, timed or not, include those on the perfect crystal, and any on an element, but not those behind its hull of competing phases."]}}